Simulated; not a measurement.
{"formula": "ZrCrAl6", "space_group": "P4/mmm", "property": "optical response and colour of a metal", "method": {"name": "r²SCAN", "program": "dft", "known_error": "In our tests on 21 metals, its reflectance near 633 nm missed the measured one by 4 percentage points in the median, but by 19 to 28 in copper, TiN and AuAl₂, and in an earlier test by 38 in VN."}, "notes": ["The spectrum is that of independent particles, without local fields or spin–orbit coupling. The free electrons' damping isn't calculated, but taken as 0.1 eV. The transitions between bands are smeared by 0.1 eV, and their lifetimes, which would smooth peaks and dips, are left out.", "A reflectance is a flat surface's at normal incidence, and the colour is that of its mirror reflection in daylight. They and ε are means over polarisations. The film is free-standing and has that mean ε, and the sunlight is AM1.5G. The sphere is far smaller than the wavelength, and a value for a range is a mean over photon energy.", "These are the figures of the magnetic order that is given, and can change much with that order. The plasma energy and colour can be far off if the moments are false.", "The lowest plasmon is taken as the first energy at which ε₁ rises through zero with an ε₂ under 2, or under 5 if that zero is sharp. The strongest peak of energy loss can lie far higher. Over 8 eV ε₁ often grazes zero, so the plasmon can be many eV wide, and another zero could have counted. Its energy hasn't been tested against measurement.", "The remaining notes are on the crystal's structure and ground state.", "r²SCAN puts the magnetic metals Cr, Fe and Co too low in energy beside many of their compounds, so one that has been made can seem unstable, most of all where that element is among its competing phases.", "r²SCAN can give a metal moments that are too large, or that the real one lacks, and can choose the wrong order."], "caution": "The crystal's structure or ground state is in some doubt; see the notes after the results.", "structure": {"cell": {"a": 3.897, "c": 8.471}, "sites": [["Zr", "1a", 0, 0, 0], ["Cr", "1d", 0.5, 0.5, 0.5], ["Al", "1b", 0, 0, 0.5], ["Al", "1c", 0.5, 0.5, 0], ["Al", "4i", 0, 0.5, 0.2634]], "relaxed_in": "r²SCAN", "starting_structure": "a guess, made by putting other elements into a structure that a learned potential had relaxed, and scaling its cell"}, "values": {"unscreened_plasma_energy_of_free_electrons_eV": 4.19, "least_unscreened_plasma_energy_over_polarisations_eV": 3.5, "polarisation_of_plasmon_and_onset": "across c", "lowest_plasmon_eV": 16.64, "interband_onset_eV": null, "reflectance_percent": {"450 nm": 56, "550 nm": 51, "633 nm": 52, "650 nm": 52}, "permittivity_at_633_nm": {"ε1": 9.3, "ε2": 24}, "interband_ε2": {"0.5 eV": 28, "0.75 eV": 29, "1 eV": 25, "1.25 eV": 24, "1.5 eV": 21, "2 eV": 23, "3 eV": 24, "5 eV": 13}, "colour_CIELAB": {"L*": 77, "a*": 2, "b*": -4, "C*": 4}, "sunlight_absorbed_by_an_opaque_piece_percent": 45, "daylight_through_a_10_nm_film_percent": 18, "width_of_hyperbolic_range_eV": 0.0, "absorption_of_a_small_sphere_in_water_um2_per_um3": {"400 to 700 nm": 8.9, "700 to 1350 nm": 4.8}, "mean_interband_ε2_from_800_to_2500_nm": 25}, "ground_state": {"method": "r²SCAN", "program": "dft", "energy_above_hull_meV_per_atom": 29, "magnetic_order": "ferromagnetic", "kind_of_order_is_decided_in_this_method": false}, "notes_on_the_results": {"notes": ["The free electrons' plasma energy is 4.19 eV (4.5 across c and 3.5 along c). The plasmon is given for light polarised across c, where the crystal conducts best. That polarisation's ε₁ first rises through zero at 0.91 eV, but with an ε₂ of 28 that is too damped to count as a plasmon. The lowest zero that is sharp, or has little loss, is the plasmon at 16.64 eV.", "Up to 8 eV, the mean ε₂ of the transitions between bands has a local peak of 27 at 2.7 eV. For light polarised across c, the ε₂ of the transitions between bands is already over 1 at 0.3 eV, the lowest energy that is looked at, so no onset is given. A clear window, in which it stays under 1 just above the plasmon, is looked for only where the plasmon lies under 5 eV.", "At 633 nm, depending on the polarisation, it reflects 50% across c and 56% along c, a contrast of 6 points.", "The absorption of a small sphere of it in water has no strong, clear peak between 0.5 and 5 eV, but rises to 40 μm² per μm³ by 5 eV. The sphere's plasmon needs ε₁ near −3.5 and a small ε₂.", "From 2.87 eV to 3.40 eV, ε₁ is negative for one polarisation and positive for another, and that is the widest of several such stretches. But to count as hyperbolic it has to be larger in size than ε₂ in both, and no such range is 0.05 eV wide. Within that stretch it comes nearest at 3.16 eV, where ε is 2.0 + 22i across c and −3.6 + 22i along c.", "The remaining notes are on the crystal's structure and ground state.", "The magnetic order is undecided, since the lowest states are too close to rank with confidence."]}, "run_times": {"this_property": ["r²SCAN single point with independent-particle optics (8 atoms, 648 k-points, 324-point k-mesh for the optics, 73 bands, k·p interpolation between the k-points, spin-polarised): 47 s on 4 vCPUs (AMD EPYC)."]}}